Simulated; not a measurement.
{"formula": "ThGe2", "space_group": "Cmcm", "property": "orbital make-up of the electronic states", "method": {"name": "r²SCAN, with Löwdin's projections of the states", "program": "our DFT code", "known_error": "In our tests on 61 crystals, our DFT code and VASP agreed within 0.05 eV on a centre and 1 point on a share nine times in ten, but another choice of orbitals often changes a share by 10 to 60% of itself, and typically moves a centre by 0.1 eV, or by 0.3 for an early metal's d and 0.7 for a metal's p."}, "notes": ["Our DFT code projects the states on free atoms' orbitals, made orthogonal by Löwdin's method, and our own script averages over energy, so counts and shares are approximate.", "A shell's centre is the mean energy of the middle 80% of its filled states, over all its element's atoms, and its marks are the means around their 10% and 90% points. Its count includes its share of the bonds, so a formally empty shell has one too.", "Energies are from the Fermi level, and states are counted down to −12 eV, or −17 for Th 6d, Ge 4s and Ge 4p. A shell may have gaps between its marks, so its centre is a mean and needn't be a level. Weight in a distant band can pull a mark far out, and the centre too.", "Densities of states are of both spins, and are converged to about 5%, except beside narrow peaks and in dips. Those at the Fermi level are averaged over about 0.1 eV, so beside a steep edge they take in its tail.", "The rest of the states lies in shells that aren't named, such as most elements' outer s, or in no orbital, as between the atoms. Most metals' empty p shells aren't projected on, so their neighbours' counts and shares take in part of that weight.", "The d shell of Th is wide enough to take in part of the neighbours' states, so its weight in the filled states and at the Fermi level can be too high.", "The f shell of Th is empty in the free atom, so its count is mixed in from other states, and its weight in the filled states and at the Fermi level depends much on the projection.", "These states are calculated without spin–orbit coupling, which would split Th 5f and Th 6d.", "The remaining notes are on the crystal's structure and ground state.", "A real form can lie above another if it is made at high pressure or temperature. DFT can also misrank two forms, as r²SCAN puts rutile above anatase, and hcp Co above bcc."], "structure": {"cell": {"a": 4.144, "b": 17.15, "c": 3.982}, "sites": [["Th", "4c", 0, 0.1096, 0.25], ["Ge", "4c", 0, 0.4538, 0.25], ["Ge", "4c", 0, 0.7489, 0.25]], "relaxed_in": "r²SCAN", "starting_structure": "a calculated one from the Materials Project"}, "values": {"filled_shells": {"Th 6d": {"electrons_per_atom": 2.8, "centre_eV": -2.66, "lower_mark_eV": -8.2, "upper_mark_eV": -0.7}, "Th 5f": {"electrons_per_atom": 0.5, "centre_eV": -1.71, "lower_mark_eV": -5.7, "upper_mark_eV": -0.3}, "Ge 4s": {"electrons_per_atom": 1.4, "centre_eV": -8.21, "lower_mark_eV": -10.5, "upper_mark_eV": -4.4}, "Ge 4p": {"electrons_per_atom": 2.6, "centre_eV": -2.51, "lower_mark_eV": -6.5, "upper_mark_eV": -0.8}}, "states_at_the_fermi_level_per_eV_per_atom": 0.33, "mean_states_per_eV_per_atom_in_ranges_from_the_fermi_level": {"−1.5 to 0 eV": 0.65, "−0.3 to 0 eV": 0.33, "0 to 0.3 eV": 0.32, "0 to 1.5 eV": 0.57}, "shares_at_the_fermi_level_percent": {"Ge 4p": 37, "Th 6d": 36, "Th 5f": 20, "Ge 4s": 5, "the rest": 3}, "states_at_the_fermi_level_per_eV_per_atom_of_its_element": {"Th 6d": 0.35, "Th 5f": 0.19, "Ge 4s": 0.023, "Ge 4p": 0.19}}, "ground_state": {"method": "r²SCAN", "program": "our DFT code", "energy_above_hull_meV_per_atom": 23, "magnetic_order": "none"}, "notes_on_the_results": {"notes": ["Within 1.5 eV of the Fermi level the density of states, per eV and atom and averaged over about 0.1 eV, is highest (1.07) at −1.00 eV. It stays above half of that from −2.58 to −0.68 eV, which reaches beyond those 1.5 eV. Within 1.5 eV of the Fermi level it is lowest (0.29) at +0.10 eV.", "The remaining notes are on the crystal's structure and ground state.", "The crystal lies 23 meV per atom above another structure of this formula, one from the Materials Project in space group Cmmm."]}, "run_times": {"this_property": ["Our DFT code, r²SCAN single point with density of states (6 atoms, 9×9×9 k-mesh, 4,352-point k-mesh for the density of states): 27 s on 16 vCPUs (AMD EPYC)."]}}